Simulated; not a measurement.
{"formula": "La3InSn3", "space_group": "C2/m", "property": "Mössbauer parameters", "of": {"nucleus": "119Sn"}, "method": {"name": "r²SCAN", "program": "dft", "known_error": "In our tests its isomer shifts missed 27 measured ones by 0.12 mm/s on average, and its splittings were typically a quarter off, and too large for tin(II)."}, "notes": ["The parameters are for atoms at rest. Velocities are for the γ ray of 23.87 keV. The splitting has the sign of eQVzz, for the excited level's tabulated quadrupole moment Q of −132 mb (Stone, IAEA, INDC(NDS)-0833, 2021). A site's number counts its element's sites in the structure's order.", "The isomer shift is against CaSnO₃ or SnO₂, from the density at the nucleus by a straight line that is fitted to the measured shifts of 27 sites. How well it ranks similar crystals hasn't been tested.", "Spin–orbit coupling is left out, which can move the gradients at and beside In and Sn. In our tests it moved some heavy elements' by next to nothing, and Bi's in Bi₂Se₃ by over half."], "values": {"sites": {"Sn1": {"isomer_shift_mm_per_s": 2.05, "quadrupole_splitting_mm_per_s": -1.05, "Vzz_1e21_V_per_m2": 12.7, "asymmetry": 0.06, "Vzz_axis": "towards a neighbouring Sn"}, "Sn2": {"isomer_shift_mm_per_s": 1.97, "quadrupole_splitting_mm_per_s": 1.28, "Vzz_1e21_V_per_m2": -15.4, "asymmetry": 0.05, "Vzz_axis": "along b"}, "Sn3": {"isomer_shift_mm_per_s": 1.97, "quadrupole_splitting_mm_per_s": 1.23, "Vzz_1e21_V_per_m2": -14.2, "asymmetry": 0.52, "Vzz_axis": "along b"}}, "mean_isomer_shift_mm_per_s": 2.0}, "structure": {"cell": {"a": 12.147, "b": 4.745, "c": 15.67, "beta": 107.25}, "sites": [["La", "4i", 0.013, 0, 0.3766], ["La", "4i", 0.1065, 0, 0.9232], ["La", "4i", 0.2303, 0, 0.2271], ["In", "4i", 0.2725, 0, 0.6217], ["Sn", "4i", 0.3667, 0, 0.4589], ["Sn", "4i", 0.3826, 0, 0.9238], ["Sn", "4i", 0.4971, 0, 0.777]], "relaxed_in": "r²SCAN", "starting_structure": "a calculated one from the Alexandria database"}, "ground_state": {"method": "r²SCAN", "program": "dft", "energy_above_hull_meV_per_atom": 51, "magnetic_order": "none"}, "notes_on_the_results": {"notes": ["By Löwdin's projections, Sn1's valence shell holds 1.35 s and 2.75 p electrons, of which the p orbital along the axis of Vzz holds 0.82 electrons, and the two across it 0.96 each on average; Sn2's valence shell holds 1.39 s and 2.94 p electrons, of which the p orbital along the axis of Vzz holds 1.12 electrons, and the two across it 0.91 each on average; Sn3's valence shell holds 1.36 s and 2.95 p electrons, of which the p orbital along the axis of Vzz holds 1.11 electrons, and the two across it 0.92 each on average. These counts move charge from anions to cations, so they compare only between sites with like neighbours, and to about 0.03 electron. In our tests such counts followed large changes of a gradient, but not always those of about 10%. In a few test crystals an s electron was worth about +3.6 mm/s of shift, and a p electron −0.4."]}, "run_times": {"this_property": ["r²SCAN single point with electric field gradients, 2 runs (14 atoms): 29 s (288 k-points) and 32 s (432 k-points) on 16 vCPUs (AMD EPYC).", "r²SCAN single point (14 atoms, 288 k-points): 37 s on 16 vCPUs (AMD EPYC).", "Together these used 26 vCPU-minutes."]}}